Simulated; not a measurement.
{"formula": "Ta3SBr7", "space_group": "Cm", "property": "a calculation that gave no result", "of": {"calculation": "a switching path"}, "method": {"name": "a switching path, for the crystal as relaxed in r²SCAN+rVV10", "program": "The DFT code for the ground state"}, "caution": "The crystal's structure or ground state is in some doubt; see the notes after the results.", "structure": {"cell": {"a": 12.271, "b": 7.081, "c": 8.775, "beta": 133.88}, "sites": [["Ta", "2a", 0, 0, 0], ["Ta", "4b", 0.2015, 0.2007, 0.0014], ["S", "2a", -0.0016, 0, 0.7253], ["Br", "2a", 0.4367, 0, 0.2709], ["Br", "2a", 0.5209, 0, 0.7766], ["Br", "2a", 0.91, 0, 0.2203], ["Br", "4b", 0.1819, 0.2534, 0.2686], ["Br", "4b", 0.2736, 0.2463, 0.7758]], "relaxed_in": "r²SCAN+rVV10", "starting_structure": "a calculated one from the Materials Project"}, "ground_state": {"method": "r²SCAN+rVV10", "program": "dft", "energy_above_hull_meV_per_atom": 0, "magnetic_order": "none"}, "notes_on_the_results": {"notes": ["The polarisation would be the change from a reference, a non-polar structure halfway to the reversed crystal, and each one that DFT was given couldn't be relaxed, or changed too far as it relaxed. The search found only far references, which take a large shear, or a shift of over 1.2 Å for some atom or 0.56 Å as a root mean square. A real crystal may well not switch by so long a route.", "The remaining notes are on the crystal's structure and ground state.", "At its size, the gap in r²SCAN+rVV10 is typically 20 to 40% too narrow, by our tests, and can be under half the real one."]}, "run_times": {"this_calculation": ["r²SCAN+rVV10 relaxation, 3 runs (11 atoms): from 18 s (48 k-points, 17 steps) to 26 s (144 k-points, 5 steps) on 16 vCPUs, summing to 63 s."]}}